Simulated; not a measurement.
{"formula": "SrGa2Sn2", "space_group": "I4/mmm", "property": "Mössbauer parameters", "of": {"nucleus": "119Sn"}, "method": {"name": "r²SCAN", "program": "dft", "known_error": "In our tests its isomer shifts missed 27 measured ones by 0.12 mm/s on average, and its splittings were typically a quarter off, and too large for tin(II)."}, "notes": ["The parameters are for atoms at rest. Velocities are for the γ ray of 23.87 keV. The splitting has the sign of eQVzz, for the excited level's tabulated quadrupole moment Q of −132 mb (Stone, IAEA, INDC(NDS)-0833, 2021).", "The isomer shift is against CaSnO₃ or SnO₂, from the density at the nucleus by a straight line that is fitted to the measured shifts of 27 sites. How well it ranks similar crystals hasn't been tested.", "Spin–orbit coupling is left out, which can move the gradients at and beside Sn. In our tests it moved some heavy elements' by next to nothing, and Bi's in Bi₂Se₃ by over half.", "The remaining notes are on the crystal's structure and ground state.", "r²SCAN puts grey tin, the reference for Sn, about 0.1 eV per atom too far below white tin, the metal (against the real difference in Mehl et al., arXiv:2010.07168). So a metal's formation energy can be about 0.1 eV too high for each Sn atom, as our fit to measured intermetallics also finds, with a wide scatter. That changes its energy above the hull only where elemental Sn is a competing phase."], "structure": {"cell": {"a": 5.026, "c": 10.267}, "sites": [["Sr", "2a", 0, 0, 0], ["Ga", "4e", 0, 0, 0.3787], ["Sn", "4d", 0, 0.5, 0.25]], "relaxed_in": "r²SCAN", "starting_structure": "a calculated one from the Alexandria database"}, "values": {"sites": {"Sn": {"isomer_shift_mm_per_s": 2.37, "quadrupole_splitting_mm_per_s": 1.4, "Vzz_1e21_V_per_m2": -16.9, "asymmetry": 0, "Vzz_axis": "along c"}}}, "ground_state": {"method": "r²SCAN", "program": "dft", "energy_above_hull_meV_per_atom": 83, "magnetic_order": "none"}, "notes_on_the_results": {"notes": ["By Löwdin's projections, Sn's valence shell holds 1.38 s and 2.54 p electrons, of which the p orbital along the axis of Vzz holds 1.01 electrons, and the two across it 0.76 each on average. These counts move charge from anions to cations, so they compare only between sites with like neighbours, and to about 0.03 electron. In our tests such counts followed large changes of a gradient, but not always those of about 10%. In a few test crystals an s electron was worth about +3.6 mm/s of shift, and a p electron −0.4."]}, "run_times": {"this_property": ["r²SCAN single point with electric field gradients, 2 runs (5 atoms): 12 s (1,600 k-points) and 22 s (3,200 k-points) on 4 vCPUs (AMD EPYC).", "r²SCAN single point (5 atoms, 800 k-points): 13 s on 4 vCPUs (AMD EPYC).", "Together these used 3.1 vCPU-minutes."]}}